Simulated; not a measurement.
{"formula": "Ca2ScF7", "space_group": "P2_1/c", "property": "band gap under pressure", "method": {"name": "r²SCAN, from cells of slightly less and more volume with the shape and atoms relaxed, at 0 K", "program": "dft", "known_error": "In our tests of r²SCAN on nine mostly stiff crystals without moments, the gap's dE/d ln V was on average 1.0 eV from the measured one and its dE/dP 7 meV per GPa, though a soft crystal's error per GPa can be many times that."}, "notes": ["The remaining notes are on the crystal's structure and ground state.", "The gap of a halide in r²SCAN is typically 25 to 35% too narrow, by our tests."], "caution": "Some of these results are doubtful; see the notes after them.", "structure": {"cell": {"a": 5.235, "b": 11.656, "c": 7.903, "beta": 90.52}, "sites": [["Ca", "4e", 0.2306, 0.0623, 0.324], ["Ca", "4e", 0.2319, 0.721, 0.4458], ["Sc", "4e", 0.2785, 0.1267, 0.7852], ["F", "4e", 0.0043, 0.2425, 0.307], ["F", "4e", 0.0076, 0.1042, 0.5838], ["F", "4e", 0.1891, 0.5413, 0.2953], ["F", "4e", 0.2088, 0.1429, 0.0365], ["F", "4e", 0.363, 0.5741, 0.6276], ["F", "4e", 0.4958, 0.2241, 0.2927], ["F", "4e", 0.4942, 0.1039, 0.5695]], "relaxed_in": "r²SCAN", "starting_structure": "a guess, made by putting other elements into another crystal's structure, and relaxing or resizing it with learned potentials"}, "values": {"gap_slope_with_pressure_meV_per_GPa": 11.7, "gap_slope_with_log_volume_eV": -0.97, "least_direct_gap_slope_with_log_volume_eV": -0.78, "hydrostatic_bulk_modulus_GPa": 83.2}, "ground_state": {"method": "r²SCAN", "program": "dft", "energy_above_hull_meV_per_atom": 7, "band_gap_eV": 7.2, "magnetic_order": "none"}, "notes_on_the_results": {"notes": ["With 2% less and more volume (steps of 0.02 in ln V), and the shape and atoms relaxed, the pressure changes by +1.75 and −1.57 GPa, which is a bulk modulus of 83.2 GPa. Each 1% of volume changes a by 0.49%, b by 0.24% and c by 0.27%, and the angles too.", "The r²SCAN gap changes by +20 meV when squeezed and by −19 meV when stretched, so dE/d ln V is −0.97 eV and dE/dP is 11.7 meV per GPa.", "The least direct gap changes by +16 meV when squeezed and by −15 meV when stretched, so its dE/d ln V is −0.78 eV and its dE/dP is 9.4 meV per GPa.", "A slope of under 1 eV in the volume is within the method's error, so even its sign is unsure."]}, "run_times": {"this_property": ["r²SCAN relaxation in a fixed cell, 9 runs (40 atoms, 84 k-points): from 22 s (2 steps) to 1.8 min (4 steps) on 16 vCPUs, summing to 9.6 min.", "r²SCAN single point with band energies, 3 runs (40 atoms, 24 k-points): from 12 s (bands at 36 k-points) to 31 s (bands at 30 k-points) on 16 vCPUs, summing to 61 s.", "Together these used 2.8 vCPU-hours."]}}